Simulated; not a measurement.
{"formula": "Li4Ho3TmS8", "space_group": "R-3m", "property": "orbital make-up of the electronic states", "method": {"name": "r²SCAN, with Löwdin's projections of the states", "program": "our DFT code", "known_error": "In our tests on 61 crystals, our DFT code and VASP agreed within 0.05 eV on a centre and 1 point on a share nine times in ten, but another choice of orbitals often changes a share by 10 to 60% of itself, and typically moves a centre by 0.1 eV, or by 0.3 for an early metal's d and 0.7 for a metal's p."}, "notes": ["Our DFT code projects the states on free atoms' orbitals, made orthogonal by Löwdin's method, and our own script averages over energy, so counts and shares are approximate.", "A shell's centre is the mean energy of the middle 80% of its filled states, over all its element's atoms, and its marks are the means around their 10% and 90% points. Its count includes its share of the bonds, so a formally empty shell has one too.", "Energies are from the valence-band top, and states are counted down to −17 eV. A shell may have gaps between its marks, so its centre is a mean and needn't be a level. Weight in a distant band can pull a mark far out, and the centre too.", "The shares of the highest filled and the lowest empty state are means over any states that are degenerate with them. Those within 0.3 eV can differ, since a flatter band nearby can outweigh that state.", "The rest of the states lies in shells that aren't named, such as most elements' outer s, or in no orbital, as between the atoms. Most metals' empty p shells aren't projected on, so their neighbours' counts and shares take in part of that weight.", "The d shells of Ho and Tm are wide enough to take in part of the neighbours' states, so their weight in the filled states can be too high.", "The remaining notes are on the crystal's structure and ground state.", "Ho and Tm are calculated as trivalent, with their 4f electrons held in the core, so those moments and levels are left out. Their PAW files are pslibrary's, regenerated with an added f projector that was set by agreement with VASP.", "Tm's empty 4f level may really lie below the conduction band, and narrow the gap.", "The gap in r²SCAN is usually too narrow, unless a real 4f level lies inside it."], "values": {"filled_shells": {"Ho 5d": {"electrons_per_atom": 1.9, "centre_eV": null, "lower_mark_eV": null, "upper_mark_eV": -1.2}, "Tm 5d": {"electrons_per_atom": 1.8, "centre_eV": null, "lower_mark_eV": null, "upper_mark_eV": -1.2}, "S 3p": {"electrons_per_atom": 4.9, "centre_eV": -1.82, "lower_mark_eV": -3.2, "upper_mark_eV": -0.7}}, "shares_within_0.3_eV_of_the_valence_band_top_percent": {"S 3p": 97, "Ho 5d": 1, "the rest": 2}, "shares_within_0.3_eV_of_the_conduction_band_bottom_percent": {"Ho 5d": 61, "Tm 5d": 18, "S 3p": 10, "the rest": 10}, "shares_of_the_highest_filled_state_percent": {"S 3p": 98, "the rest": 2}, "shares_of_the_lowest_empty_state_percent": {"Ho 5d": 58, "Tm 5d": 23, "S 3p": 9, "the rest": 10}}, "structure": {"cell": {"a": 7.748, "c": 18.477}, "sites": [["Li", "3a", 0, 0, 0], ["Li", "9e", 0.5, 0, 0], ["Ho", "9d", 0.5, 0, 0.5], ["Tm", "3b", 0, 0, 0.5], ["S", "6c", 0, 0, 0.2496], ["S", "18h", 0.1656, 0.8344, 0.5826]], "relaxed_in": "r²SCAN", "starting_structure": "a calculated one from the Alexandria database"}, "ground_state": {"method": "r²SCAN", "program": "our DFT code", "energy_above_hull_meV_per_atom": 0, "magnetic_order_without_4f_moments": "none"}, "notes_on_the_results": {"notes": ["Part of Ho 5d lies far down, among the s bands, which pull its lower mark down to −11.5 eV, and can pull its centre too, which comes out at −3.33 eV, so neither is given as a value.", "Part of Tm 5d lies far down, among the s bands, which pull its lower mark down to −11.5 eV, and can pull its centre too, which comes out at −3.40 eV, so neither is given as a value."]}, "run_times": {"this_property": ["Our DFT code, r²SCAN single point with density of states (16 atoms, 4×4×4 k-mesh, 9×9×9 k-mesh for the density of states): 9 s on 16 vCPUs (AMD EPYC)."]}}